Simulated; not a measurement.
{"formula": "RbAs", "space_group": "P2_12_12_1", "property": "infrared spectrum", "method": {"name": "r²SCAN+rVV10, from the harmonic vibrations at Γ and the Born charges, with the response to a field in r²SCAN", "program": "dft", "known_error": "In our tests of r²SCAN on 200 measured infrared and Raman lines of 41 crystals, half of the frequencies were within 1.6% and nine in ten within 7%, soft ones worst, but no intensity was compared with a measurement."}, "notes": ["By symmetry, the optical modes are 12A, seen in Raman spectra alone; and 11B1 + 11B2 + 11B3, seen in both Raman and infrared spectra.", "Only a few kinds of bond are examined in naming a mode's motion, so it may also stretch others.", "The lines are at their harmonic, transverse frequencies. Stability away from Γ wasn't calculated. Intensities are areas, averaged over directions and for a mole of the formula as it's written. A relative one has the largest as 100, and is null where symmetry forbids the line. Brackets give the direction of the field that is absorbed. Only the main shares of the kinetic energy are given."], "caution": "Some of these results are doubtful; see the notes after them.", "values": {"infrared_active_lines": 33, "strongest_line_cm-1": 113, "its_intensity_km_per_mol": 18.9, "total_intensity_km_per_mol": 108, "highest_polar_longitudinal_frequency_cm-1": 211, "lines": [{"frequency_cm-1": 26, "symmetry": "B1 (∥ c)", "relative_intensity": 0, "raman_active": true, "kinetic_energy": "As 50%, Rb 50%"}, {"frequency_cm-1": 30, "symmetry": "A", "relative_intensity": null, "raman_active": true, "kinetic_energy": "Rb 86%"}, {"frequency_cm-1": 40, "symmetry": "A", "relative_intensity": null, "raman_active": true, "kinetic_energy": "As 56%, Rb 44%"}, {"frequency_cm-1": 41, "symmetry": "B2 (∥ b)", "relative_intensity": 21, "raman_active": true, "kinetic_energy": "Rb 81%, As 19%"}, {"frequency_cm-1": 44, "symmetry": "B3 (∥ a)", "relative_intensity": 0, "raman_active": true, "kinetic_energy": "Rb 85%"}, {"frequency_cm-1": 56, "symmetry": "B1 (∥ c)", "relative_intensity": 0, "raman_active": true, "kinetic_energy": "Rb 91%"}, {"frequency_cm-1": 57, "symmetry": "A", "relative_intensity": null, "raman_active": true, "kinetic_energy": "Rb 75%, As 25%"}, {"frequency_cm-1": 59, "symmetry": "B2 (∥ b)", "relative_intensity": 0, "raman_active": true, "kinetic_energy": "Rb 86%"}, {"frequency_cm-1": 61, "symmetry": "B3 (∥ a)", "relative_intensity": 45, "raman_active": true, "kinetic_energy": "As 58%, Rb 42%"}, {"frequency_cm-1": 61, "symmetry": "A", "relative_intensity": null, "raman_active": true, "kinetic_energy": "Rb 76%, As 24%"}, {"frequency_cm-1": 65, "symmetry": "A", "relative_intensity": null, "raman_active": true, "kinetic_energy": "Rb 83%, As 17%"}, {"frequency_cm-1": 66, "symmetry": "B3 (∥ a)", "relative_intensity": 0, "raman_active": true, "kinetic_energy": "Rb 90%"}, {"frequency_cm-1": 66, "symmetry": "B1 (∥ c)", "relative_intensity": 22, "raman_active": true, "kinetic_energy": "Rb 84%, As 16%"}, {"frequency_cm-1": 69, "symmetry": "B2 (∥ b)", "relative_intensity": 4, "raman_active": true, "kinetic_energy": "Rb 89%"}, {"frequency_cm-1": 76, "symmetry": "B1 (∥ c)", "relative_intensity": 2, "raman_active": true, "kinetic_energy": "Rb 95%"}, {"frequency_cm-1": 79, "symmetry": "B2 (∥ b)", "relative_intensity": 2, "raman_active": true, "kinetic_energy": "Rb 80%, As 20%"}, {"frequency_cm-1": 80, "symmetry": "B3 (∥ a)", "relative_intensity": 1, "raman_active": true, "kinetic_energy": "Rb 86%"}, {"frequency_cm-1": 83, "symmetry": "B2 (∥ b)", "relative_intensity": 0, "raman_active": true, "kinetic_energy": "Rb 73%, As 27%"}, {"frequency_cm-1": 83, "symmetry": "A", "relative_intensity": null, "raman_active": true, "kinetic_energy": "Rb 72%, As 28%"}, {"frequency_cm-1": 87, "symmetry": "B3 (∥ a)", "relative_intensity": 8, "raman_active": true, "kinetic_energy": "Rb 90%"}, {"frequency_cm-1": 87, "symmetry": "A", "relative_intensity": null, "raman_active": true, "kinetic_energy": "Rb 90%"}, {"frequency_cm-1": 88, "symmetry": "B1 (∥ c)", "relative_intensity": 2, "raman_active": true, "kinetic_energy": "Rb 80%, As 20%"}, {"frequency_cm-1": 94, "symmetry": "B1 (∥ c)", "relative_intensity": 52, "raman_active": true, "kinetic_energy": "Rb 57%, As 43%"}, {"frequency_cm-1": 94, "symmetry": "B2 (∥ b)", "relative_intensity": 23, "raman_active": true, "kinetic_energy": "As 51%, Rb 49%"}, {"frequency_cm-1": 98, "symmetry": "B2 (∥ b)", "relative_intensity": 91, "raman_active": true, "kinetic_energy": "Rb 55%, As 45%"}, {"frequency_cm-1": 100, "symmetry": "B3 (∥ a)", "relative_intensity": 14, "raman_active": true, "kinetic_energy": "Rb 92%"}, {"frequency_cm-1": 102, "symmetry": "B1 (∥ c)", "relative_intensity": 54, "raman_active": true, "kinetic_energy": "Rb 54%, As 46%"}, {"frequency_cm-1": 113, "symmetry": "B3 (∥ a)", "relative_intensity": 100, "raman_active": true, "kinetic_energy": "As 67%, Rb 33%"}, {"frequency_cm-1": 118, "symmetry": "A", "relative_intensity": null, "raman_active": true, "kinetic_energy": "As 54%, Rb 46%"}, {"frequency_cm-1": 122, "symmetry": "A", "relative_intensity": null, "raman_active": true, "kinetic_energy": "As 86%"}, {"frequency_cm-1": 124, "symmetry": "B3 (∥ a)", "relative_intensity": 0, "raman_active": true, "kinetic_energy": "As 77%, Rb 23%"}, {"frequency_cm-1": 134, "symmetry": "B2 (∥ b)", "relative_intensity": 25, "raman_active": true, "kinetic_energy": "As 89%"}, {"frequency_cm-1": 135, "symmetry": "B1 (∥ c)", "relative_intensity": 8, "raman_active": true, "kinetic_energy": "As 87%"}, {"frequency_cm-1": 138, "symmetry": "B3 (∥ a)", "relative_intensity": 0, "raman_active": true, "kinetic_energy": "As 98%"}, {"frequency_cm-1": 139, "symmetry": "B1 (∥ c)", "relative_intensity": 44, "raman_active": true, "kinetic_energy": "As 81%, Rb 19%"}, {"frequency_cm-1": 140, "symmetry": "B2 (∥ b)", "relative_intensity": 3, "raman_active": true, "kinetic_energy": "As 80%, Rb 20%"}, {"frequency_cm-1": 143, "symmetry": "A", "relative_intensity": null, "raman_active": true, "kinetic_energy": "As 88%"}, {"frequency_cm-1": 189, "symmetry": "B3 (∥ a)", "relative_intensity": 0, "raman_active": true, "kinetic_energy": "As 98%", "motion": "stretches As–As"}, {"frequency_cm-1": 189, "symmetry": "A", "relative_intensity": null, "raman_active": true, "kinetic_energy": "As 98%", "motion": "stretches As–As"}, {"frequency_cm-1": 198, "symmetry": "B3 (∥ a)", "relative_intensity": 0, "raman_active": true, "kinetic_energy": "As 99%", "motion": "stretches As–As"}, {"frequency_cm-1": 198, "symmetry": "A", "relative_intensity": null, "raman_active": true, "kinetic_energy": "As 99%", "motion": "stretches As–As"}, {"frequency_cm-1": 202, "symmetry": "B2 (∥ b)", "relative_intensity": 20, "raman_active": true, "kinetic_energy": "As 99%", "motion": "stretches As–As"}, {"frequency_cm-1": 203, "symmetry": "B1 (∥ c)", "relative_intensity": 4, "raman_active": true, "kinetic_energy": "As 98%", "motion": "stretches As–As"}, {"frequency_cm-1": 209, "symmetry": "B1 (∥ c)", "relative_intensity": 16, "raman_active": true, "kinetic_energy": "As 99%", "motion": "stretches As–As"}, {"frequency_cm-1": 209, "symmetry": "B2 (∥ b)", "relative_intensity": 7, "raman_active": true, "kinetic_energy": "As 99%", "motion": "stretches As–As"}]}, "structure": {"cell": {"a": 6.56, "b": 6.88, "c": 11.98}, "sites": [["Rb", "4a", 0.0959, 0.1122, 0.4153], ["Rb", "4a", 0.1723, 0.3378, 0.78], ["As", "4a", 0.0913, 0.5727, 0.5286], ["As", "4a", 0.1738, 0.1811, 0.1086]], "relaxed_in": "r²SCAN+rVV10", "starting_structure": "a measured one from the Crystallography Open Database"}, "ground_state": {"method": "r²SCAN+rVV10", "program": "dft", "energy_above_hull_meV_per_atom": 0, "magnetic_order": "none"}, "notes_on_the_results": {"notes": ["The second strongest line, at 98 cm⁻¹, is 91% as strong as the strongest, so a small error could make them change places.", "The Born charges, as means over directions and each element's atoms, are 1.14 for Rb and −1.14 for As. A line's dipole needn't follow from the mean Born charges, since their principal values run from 0.87 to 1.41 for Rb and from −1.57 to −0.37 for As.", "The remaining notes are on the crystal's structure and ground state.", "At its size, the gap in r²SCAN+rVV10 is typically 20 to 40% too narrow, by our tests, and can be under half the real one."]}, "run_times": {"this_property": ["r²SCAN+rVV10 finite-difference Γ-point phonons with their ground state (16 atoms, 48 k-points): 2.4 min on 16 vCPUs (AMD EPYC).", "r²SCAN DFPT permittivity and Born charges with their ground state (16 atoms, 48 k-points, further k-points of its own for the field's response): 3.3 min on 4 vCPUs (Intel Xeon 6975P-C).", "Together these used 51 vCPU-minutes."]}}